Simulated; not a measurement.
{"formula": "BaThSb2", "space_group": "R-3m", "property": "Bader charges", "method": {"name": "r²SCAN+rVV10, with Bader's analysis of the density", "program": "our DFT code", "known_error": "In our tests on over 100 crystals, our DFT code's and VASP's mean charges of an element differed by 0.01 e in the median, and by about 0.3 e at most, in perchlorates, where our DFT code's match a calculation with all the electrons."}, "notes": ["A Bader charge is not an oxidation state: in a salt it's usually smaller, and in an alloy it also counts how the atoms share the space.", "Our own script averages the atoms' charges, and gives any maximum of the density on a bond between two like atoms of a non-metal or metalloid to those atoms.", "The values leave out spin–orbit coupling.", "The remaining notes are on the crystal's structure and ground state.", "With spin–orbit coupling a gap in r²SCAN+rVV10 is usually too narrow, so it needn't be nearer the real one than the gap without."], "caution": "The crystal's structure or ground state is in some doubt; see the notes after the results.", "structure": {"cell": {"a": 4.667, "c": 23.845}, "sites": [["Ba", "3a", 0, 0, 0], ["Th", "3b", 0, 0, 0.5], ["Sb", "6c", 0, 0, 0.2393]], "relaxed_in": "r²SCAN+rVV10", "starting_structure": "a calculated one from the Alexandria database"}, "values": {"mean_charges_e": {"Ba": 1.31, "Th": 1.87, "Sb": -1.59}, "mean_basin_volumes_Å3": {"Ba": 29.6, "Th": 25.9, "Sb": 47.2}}, "ground_state": {"method": "r²SCAN+rVV10", "program": "our DFT code", "energy_above_hull_meV_per_atom": 0, "magnetic_order": "none"}, "notes_on_the_results": {"notes": ["The remaining notes are on the crystal's structure and ground state.", "In r²SCAN+rVV10, a gap as narrow as this crystal's is often half the real one, or less."]}, "run_times": {"this_property": ["Our DFT code, r²SCAN+rVV10 single point with Bader charges (4 atoms, 256 k-points): 24 s on 4 vCPUs (Intel Xeon)."]}}